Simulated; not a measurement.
{"formula": "CsIn2VCl6", "space_group": "P2_1/c", "property": "orbital make-up of the electronic states", "method": {"name": "r²SCAN+U+rVV10 (U = 1 eV on V), with Löwdin's projections of the states", "program": "our DFT code", "known_error": "In our tests on eleven compounds of Cr to Ni, VASP's U, which acts on other orbitals than our DFT code's, gave the d states 1 to 9 points more of the valence edge, in one made the lowest empty state another band's, and moved the d states' centre up by up to 0.4 eV and the anion's p down by up to 0.6 in the five where those were compared, while another choice of orbitals often changes a share by 10 to 60% of itself."}, "notes": ["Our DFT code projects the states on free atoms' orbitals, made orthogonal by Löwdin's method, and our own script averages over energy, so counts and shares are approximate.", "A shell's centre is the mean energy of the middle 80% of its filled states, over all its element's atoms, and its marks are the means around their 10% and 90% points. Its count includes its share of the bonds, so a formally empty shell has one too.", "Energies are from the valence-band top, and states are counted down to −17 eV. A shell may have gaps between its marks, so its centre is a mean and needn't be a level. Weight in a distant band can pull a mark far out, and the centre too.", "The U lowers the filled states of the shell that it acts on and raises the empty ones, so these figures depend on its size.", "The shares of the highest filled and the lowest empty state are means over any states that are degenerate with them. Those within 0.3 eV can differ, since a flatter band nearby can outweigh that state.", "The rest of the states lies in shells that aren't named, such as most elements' outer s, or in no orbital, as between the atoms. Most metals' empty p shells aren't projected on, so their neighbours' counts and shares take in part of that weight.", "The empty d shell of Cs isn't projected on, so the other atoms' shares take in part of that weight.", "These states are calculated without spin–orbit coupling, which would split Cs 5p and In 5p.", "The remaining notes are on the crystal's structure and ground state.", "In our tests on five chlorides and bromides, the gap in r²SCAN with a U was up to 1.5 eV too narrow.", "r²SCAN+U+rVV10 can choose the wrong magnetic order, or give one to a crystal that really has none."], "caution": "The crystal's structure or ground state is in some doubt; see the notes after the results.", "structure": {"cell": {"a": 6.738, "b": 8.917, "c": 11.638, "beta": 124.91}, "sites": [["Cs", "2a", 0, 0, 0], ["In", "4e", 0.2478, 0.0031, 0.7486], ["V", "2d", 0.5, 0, 0.5], ["Cl", "4e", 0.1881, 0.1366, 0.4978], ["Cl", "4e", 0.2003, 0.6649, 0.8284], ["Cl", "4e", 0.4586, 0.1625, 0.3214]], "relaxed_in": "r²SCAN+U+rVV10 (U = 1 eV on V)", "starting_structure": "a calculated one from the Alexandria database"}, "values": {"filled_shells": {"Cs 5p": {"electrons_per_atom": 6.0, "centre_eV": -8.23, "lower_mark_eV": -8.3, "upper_mark_eV": -8.0}, "In 5s": {"electrons_per_atom": 1.8, "centre_eV": -2.69, "lower_mark_eV": -5.6, "upper_mark_eV": -0.5}, "In 5p": {"electrons_per_atom": 0.9, "centre_eV": null, "lower_mark_eV": null, "upper_mark_eV": -1.1}, "V 3d": {"electrons_per_atom": 3.4, "centre_eV": -2.65, "lower_mark_eV": -5.7, "upper_mark_eV": -0.8}, "Cl 3p": {"electrons_per_atom": 5.5, "centre_eV": -3.5, "lower_mark_eV": -5.0, "upper_mark_eV": -2.1}}, "shares_within_0.3_eV_of_the_valence_band_top_percent": {"In 5s": 44, "Cl 3p": 37, "V 3d": 11, "In 5p": 6, "the rest": 1}, "shares_within_0.3_eV_of_the_conduction_band_bottom_percent": {"V 3d": 76, "Cl 3p": 14, "In 5s": 5, "In 5p": 4, "the rest": 1}, "shares_of_the_highest_filled_state_percent": {"In 5s": 53, "Cl 3p": 42, "In 5p": 5, "the rest": 1}, "shares_of_the_lowest_empty_state_percent": {"V 3d": 85, "Cl 3p": 9, "In 5p": 5, "the rest": 1}, "other_spins_edge_below_the_valence_band_top_eV": 0.04, "other_spins_edge_above_the_conduction_band_bottom_eV": 1.53, "top_and_bottom_have_opposite_spins": false}, "ground_state": {"method": "r²SCAN+U+rVV10", "program": "our DFT code", "energy_above_hull_meV_per_atom": 106, "magnetic_order": "ferromagnetic"}, "notes_on_the_results": {"notes": ["Part of In 5p lies far down, among the s bands, which pull its lower mark down to −15.8 eV, and can pull its centre too, which comes out at −5.81 eV, so neither is given as a value.", "The highest energy at which Cs 5p holds most of the states is −8.17 eV, and the next band begins 2.30 eV above that.", "The remaining notes are on the crystal's structure and ground state.", "The electrons with a U may settle in several states, and this is the lowest that a search found in this cell."]}, "run_times": {"this_property": ["Our DFT code, r²SCAN+U+rVV10 single point with density of states (20 atoms, 60 k-points, 378-point k-mesh for the density of states, spin-polarised): 3.4 min on 16 vCPUs (Intel Xeon)."]}}